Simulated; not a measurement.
{"material": "amorphous P₂Si₂O₉ on 4H-SiC", "family": "amorphous insulators on GaN and silicon carbide", "design": {"channel": "4H-SiC", "host": "P", "guest": "Si", "share": 0.5, "nitrogen": 0}, "what": "one periodic stack of amorphous P₂Si₂O₉ and 4H-SiC(0001), with two interfaces", "formula": "C120H24O84P16Si136", "method": "Quenched from the melt with the learned potential PET-MAD, and partly relaxed in r²SCAN with the channel's inner planes held. The barriers use this stack's line-up, HSE06 edges for the channel, and dielectric-dependent PBE0 edges for the vibrating glass. The channel is two mirrored halves, whose backs are capped with hydrogen and face each other across a gap.", "check_against_measurements": {"summary": "Barriers for holes were compared with 18 photoemission values from three groups, mostly of simple oxides on GaN. A change of insulator within one group's values was 0.63 eV off, against 1.03 eV for predicting no change, but among the metal oxides alone it was hardly better than predicting no change. Barriers for electrons failed the same check (1.6 eV off, no better than no change), and oxynitrides, the interface's own dipole and the other properties are unchecked.", "properties": {"barrier for holes": {"bar": "missed, with an error in a change of 0.63 eV, where 0.5 was allowed and predicting no change gives 1.03", "least_change_taken_as_resolved": "0.65 eV"}}, "failed": {"barrier for electrons": "an error in a change of 1.63 eV, against a bar of 0.50 and 1.60 for predicting no change"}}, "known_limit": "Against 12 measured cases on GaN and SiC, ten of this method's conduction edges were within about 0.8 eV, as often high as low. MgO's was about 3 eV too low, and that of an oxide of Al and Ti 1.5 eV too high. So a change in the barrier for electrons between insulators was no better than predicting none.", "caveats": ["By our own rule, a cell is partly crystallised if its cations' strongest Bragg peak is over half a perfect crystal's. Glassy ones have 0.15 to 0.4 of it, and some lie between.", "The hybrid's gaps of these glasses can miss those of real films by about 2 eV either way. Silica's is 9.9 eV against a measured 8.9 (Afanas'ev and Stesmans, 2000), and MgO's barriers on GaN are 2.3 eV for holes and 0.1 for electrons, against a measured 1.2 and 2.8 (Supardan and colleagues, 2019)."], "against_photoemission": "This very pair wasn't compared. In the check's SiO₂ on 4H-SiC, the insulator's conduction edge over the channel's valence edge is 0.13 eV above one group's measured value, and the barrier for holes is 0.88 eV above one group's measured value. This design may miss by another amount.", "quench_ps": 13.8, "partly_crystallised": false, "strongest_bragg_peak_of_the_cations": 0.233, "barriers_ev": {"electrons": 4.13, "holes": 1.927}, "r2scan_gap_at_one_k_point_ev": 2.347, "largest_force_left_ev_angstrom": 0.079, "structure_from_learned_potential": {"lattice_angstrom": [[9.228, 5.328, 0.0], [-9.228, 5.328, 0.0], [0.0, 0.0, 47.375]], "sites_fractional": [["Si", 0.0028, 0.5029, 0.5784], ["Si", 0.1686, 0.8325, 0.5786], ["Si", 0.9993, 0.0011, 0.5782], ["Si", 0.1646, 0.3341, 0.5773], ["Si", 0.3239, 0.6678, 0.5789], ["Si", 0.3299, 0.175, 0.577], ["Si", 0.502, 0.5064, 0.5781], ["Si", 0.6658, 0.8288, 0.578], ["Si", 0.5071, 0.9994, 0.5786], ["Si", 0.6568, 0.3285, 0.5784], ["Si", 0.834, 0.6607, 0.578], ["Si", 0.8373, 0.1692, 0.5785], ["C", 0.1635, 0.668, 0.5632], ["C", 0.3379, 0.0052, 0.5674], ["C", 0.1631, 0.1663, 0.5638], ["C", 0.3331, 0.5025, 0.5663], ["C", 0.4991, 0.8307, 0.5657], ["C", 0.4983, 0.3385, 0.5644], ["C", 0.6692, 0.6667, 0.5647], ["C", 0.8304, 0.9982, 0.5656], ["C", 0.6686, 0.1674, 0.5658], ["C", 0.8297, 0.4932, 0.5656], ["C", 0.0001, 0.8334, 0.5664], ["C", 0.9998, 0.3353, 0.5645], ["Si", 0.1659, 0.6666, 0.5247], ["Si", 0.3343, 0.0007, 0.5259], ["Si", 0.1659, 0.1665, 0.5247], ["Si", 0.3331, 0.5004, 0.5256], ["Si", 0.4996, 0.8328, 0.5254], ["Si", 0.4999, 0.3349, 0.5248], ["Si", 0.6671, 0.6666, 0.5249], ["Si", 0.8326, 0.9995, 0.5254], ["Si", 0.6674, 0.167, 0.5254], ["Si", 0.8327, 0.4984, 0.5255], ["Si", 0.9999, 0.8332, 0.5257], ["Si", 0.9998, 0.334, 0.5251], ["C", 0.1667, 0.5, 0.5121], ["C", 0.3333, 0.8333, 0.5121], ["C", 0.1667, 1.0, 0.5121], ["C", 0.3333, 0.3333, 0.5121], ["C", 0.5, 0.6667, 0.5121], ["C", 0.5, 0.1667, 0.5121], ["C", 0.6667, 0.5, 0.5121], ["C", 0.8333, 0.8333, 0.5121], ["C", 0.6667, 1.0, 0.5121], ["C", 0.8333, 0.3333, 0.5121], ["C", 0.0, 0.6667, 0.5121], ["C", 0.0, 0.1667, 0.5121], ["Si", 0.1667, 0.5, 0.4722], ["Si", 0.3333, 0.8333, 0.4722], ["Si", 0.1667, 1.0, 0.4722], ["Si", 0.3333, 0.3333, 0.4722], ["Si", 0.5, 0.6667, 0.4722], ["Si", 0.5, 0.1667, 0.4722], ["Si", 0.6667, 0.5, 0.4722], ["Si", 0.8333, 0.8333, 0.4722], ["Si", 0.6667, 1.0, 0.4722], ["Si", 0.8333, 0.3333, 0.4722], ["Si", 0.0, 0.6667, 0.4722], ["Si", 0.0, 0.1667, 0.4722], ["C", 0.1667, 0.6667, 0.4588], ["C", 0.3333, 0.0, 0.4588], ["C", 0.1667, 0.1667, 0.4588], ["C", 0.3333, 0.5, 0.4588], ["C", 0.5, 0.8333, 0.4588], ["C", 0.5, 0.3333, 0.4588], ["C", 0.6667, 0.6667, 0.4588], ["C", 0.8333, 0.0, 0.4588], ["C", 0.6667, 0.1667, 0.4588], ["C", 0.8333, 0.5, 0.4588], ["C", 0.0, 0.8333, 0.4588], ["C", 0.0, 0.3333, 0.4588], ["Si", 0.1667, 0.6667, 0.419], ["Si", 0.3333, 0.0, 0.419], ["Si", 0.1667, 0.1667, 0.419], ["Si", 0.3333, 0.5, 0.419], ["Si", 0.5, 0.8333, 0.419], ["Si", 0.5, 0.3333, 0.419], ["Si", 0.6667, 0.6667, 0.419], ["Si", 0.8333, 0.0, 0.419], ["Si", 0.6667, 0.1667, 0.419], ["Si", 0.8333, 0.5, 0.419], ["Si", 0.0, 0.8333, 0.419], ["Si", 0.0, 0.3333, 0.419], ["C", 1.0, 0.5, 0.4058], ["C", 0.1667, 0.8333, 0.4058], ["C", 0.0, 0.0, 0.4058], ["C", 0.1667, 0.3333, 0.4058], ["C", 0.3333, 0.6667, 0.4058], ["C", 0.3333, 0.1667, 0.4058], ["C", 0.5, 0.5, 0.4058], ["C", 0.6667, 0.8333, 0.4058], ["C", 0.5, 1.0, 0.4058], ["C", 0.6667, 0.3333, 0.4058], ["C", 0.8333, 0.6667, 0.4058], ["C", 0.8333, 0.1667, 0.4058], ["Si", 1.0, 0.5, 0.3659], ["Si", 0.1667, 0.8333, 0.3659], ["Si", 0.0, 0.0, 0.3659], ["Si", 0.1667, 0.3333, 0.3659], ["Si", 0.3333, 0.6667, 0.3659], ["Si", 0.3333, 0.1667, 0.3659], ["Si", 0.5, 0.5, 0.3659], ["Si", 0.6667, 0.8333, 0.3659], ["Si", 0.5, 1.0, 0.3659], ["Si", 0.6667, 0.3333, 0.3659], ["Si", 0.8333, 0.6667, 0.3659], ["Si", 0.8333, 0.1667, 0.3659], ["C", 0.1667, 0.6667, 0.3526], ["C", 0.3333, 0.0, 0.3526], ["C", 0.1667, 0.1667, 0.3526], ["C", 0.3333, 0.5, 0.3526], ["C", 0.5, 0.8333, 0.3526], ["C", 0.5, 0.3333, 0.3526], ["C", 0.6667, 0.6667, 0.3526], ["C", 0.8333, 0.0, 0.3526], ["C", 0.6667, 0.1667, 0.3526], ["C", 0.8333, 0.5, 0.3526], ["C", 0.0, 0.8333, 0.3526], ["C", 0.0, 0.3333, 0.3526], ["H", 0.1667, 0.6667, 0.33], ["H", 0.3333, 0.0, 0.33], ["H", 0.1667, 0.1667, 0.33], ["H", 0.3333, 0.5, 0.33], ["H", 0.5, 0.8333, 0.33], ["H", 0.5, 0.3333, 0.33], ["H", 0.6667, 0.6667, 0.33], ["H", 0.8333, 0.0, 0.33], ["H", 0.6667, 0.1667, 0.33], ["H", 0.8333, 0.5, 0.33], ["H", 0.0, 0.8333, 0.33], ["H", 0.0, 0.3333, 0.33], ["Si", 0.9996, 0.4994, 0.0014], ["Si", 0.1683, 0.8374, 0.0013], ["Si", 0.0011, 0.0007, 0.0011], ["Si", 0.157, 0.3312, 0.0014], ["Si", 0.3326, 0.6656, 0.9983], ["Si", 0.3313, 0.1806, 0.9988], ["Si", 0.5103, 0.5069, 0.999], ["Si", 0.6695, 0.8372, 0.9986], ["Si", 0.5, 0.0042, 0.9977], ["Si", 0.6687, 0.343, 0.9982], ["Si", 0.8386, 0.6731, 0.0025], ["Si", 0.8333, 0.1722, 0.0014], ["C", 0.1684, 0.6685, 0.0127], ["C", 0.3355, 0.0089, 0.0113], ["C", 0.1639, 0.169, 0.0139], ["C", 0.3345, 0.4993, 0.0112], ["C", 0.4997, 0.8357, 0.0113], ["C", 0.5022, 0.3381, 0.0128], ["C", 0.6699, 0.673, 0.0137], ["C", 0.8337, 0.0036, 0.0126], ["C", 0.6647, 0.1713, 0.0117], ["C", 0.8345, 0.5029, 0.0135], ["C", 0.0035, 0.8377, 0.0156], ["C", 0.9973, 0.3356, 0.0159], ["Si", 0.1671, 0.6668, 0.053], ["Si", 0.3343, 0.0023, 0.0524], ["Si", 0.1663, 0.1669, 0.0535], ["Si", 0.3339, 0.4999, 0.0524], ["Si", 0.4999, 0.8338, 0.0523], ["Si", 0.5004, 0.334, 0.0528], ["Si", 0.6668, 0.6679, 0.0533], ["Si", 0.8332, 0.0003, 0.053], ["Si", 0.6656, 0.1675, 0.0526], ["Si", 0.8332, 0.4999, 0.0534], ["Si", 0.0007, 0.8341, 0.0543], ["Si", 0.9995, 0.3335, 0.0544], ["C", 0.1667, 0.5, 0.0663], ["C", 0.3333, 0.8333, 0.0663], ["C", 0.1667, 1.0, 0.0663], ["C", 0.3333, 0.3333, 0.0663], ["C", 0.5, 0.6667, 0.0663], ["C", 0.5, 0.1667, 0.0663], ["C", 0.6667, 0.5, 0.0663], ["C", 0.8333, 0.8333, 0.0663], ["C", 0.6667, 1.0, 0.0663], ["C", 0.8333, 0.3333, 0.0663], ["C", 0.0, 0.6667, 0.0663], ["C", 0.0, 0.1667, 0.0663], ["Si", 0.1667, 0.5, 0.1063], ["Si", 0.3333, 0.8333, 0.1063], ["Si", 0.1667, 1.0, 0.1063], ["Si", 0.3333, 0.3333, 0.1063], ["Si", 0.5, 0.6667, 0.1063], ["Si", 0.5, 0.1667, 0.1063], ["Si", 0.6667, 0.5, 0.1063], ["Si", 0.8333, 0.8333, 0.1063], ["Si", 0.6667, 1.0, 0.1063], ["Si", 0.8333, 0.3333, 0.1063], ["Si", 0.0, 0.6667, 0.1063], ["Si", 0.0, 0.1667, 0.1063], ["C", 0.1667, 0.6667, 0.1196], ["C", 0.3333, 0.0, 0.1196], ["C", 0.1667, 0.1667, 0.1196], ["C", 0.3333, 0.5, 0.1196], ["C", 0.5, 0.8333, 0.1196], ["C", 0.5, 0.3333, 0.1196], ["C", 0.6667, 0.6667, 0.1196], ["C", 0.8333, 0.0, 0.1196], ["C", 0.6667, 0.1667, 0.1196], ["C", 0.8333, 0.5, 0.1196], ["C", 0.0, 0.8333, 0.1196], ["C", 0.0, 0.3333, 0.1196], ["Si", 0.1667, 0.6667, 0.1595], ["Si", 0.3333, 0.0, 0.1595], ["Si", 0.1667, 0.1667, 0.1595], ["Si", 0.3333, 0.5, 0.1595], ["Si", 0.5, 0.8333, 0.1595], ["Si", 0.5, 0.3333, 0.1595], ["Si", 0.6667, 0.6667, 0.1595], ["Si", 0.8333, 0.0, 0.1595], ["Si", 0.6667, 0.1667, 0.1595], ["Si", 0.8333, 0.5, 0.1595], ["Si", 0.0, 0.8333, 0.1595], ["Si", 0.0, 0.3333, 0.1595], ["C", 1.0, 0.5, 0.1726], ["C", 0.1667, 0.8333, 0.1726], ["C", 0.0, 0.0, 0.1726], ["C", 0.1667, 0.3333, 0.1726], ["C", 0.3333, 0.6667, 0.1726], ["C", 0.3333, 0.1667, 0.1726], ["C", 0.5, 0.5, 0.1726], ["C", 0.6667, 0.8333, 0.1726], ["C", 0.5, 1.0, 0.1726], ["C", 0.6667, 0.3333, 0.1726], ["C", 0.8333, 0.6667, 0.1726], ["C", 0.8333, 0.1667, 0.1726], ["Si", 1.0, 0.5, 0.2126], ["Si", 0.1667, 0.8333, 0.2126], ["Si", 0.0, 0.0, 0.2126], ["Si", 0.1667, 0.3333, 0.2126], ["Si", 0.3333, 0.6667, 0.2126], ["Si", 0.3333, 0.1667, 0.2126], ["Si", 0.5, 0.5, 0.2126], ["Si", 0.6667, 0.8333, 0.2126], ["Si", 0.5, 1.0, 0.2126], ["Si", 0.6667, 0.3333, 0.2126], ["Si", 0.8333, 0.6667, 0.2126], ["Si", 0.8333, 0.1667, 0.2126], ["C", 0.1667, 0.6667, 0.2259], ["C", 0.3333, 0.0, 0.2259], ["C", 0.1667, 0.1667, 0.2259], ["C", 0.3333, 0.5, 0.2259], ["C", 0.5, 0.8333, 0.2259], ["C", 0.5, 0.3333, 0.2259], ["C", 0.6667, 0.6667, 0.2259], ["C", 0.8333, 0.0, 0.2259], ["C", 0.6667, 0.1667, 0.2259], ["C", 0.8333, 0.5, 0.2259], ["C", 0.0, 0.8333, 0.2259], ["C", 0.0, 0.3333, 0.2259], ["H", 0.1667, 0.6667, 0.2485], ["H", 0.3333, 0.0, 0.2485], ["H", 0.1667, 0.1667, 0.2485], ["H", 0.3333, 0.5, 0.2485], ["H", 0.5, 0.8333, 0.2485], ["H", 0.5, 0.3333, 0.2485], ["H", 0.6667, 0.6667, 0.2485], ["H", 0.8333, 0.0, 0.2485], ["H", 0.6667, 0.1667, 0.2485], ["H", 0.8333, 0.5, 0.2485], ["H", 0.0, 0.8333, 0.2485], ["H", 0.0, 0.3333, 0.2485], ["P", 0.5294, 0.0281, 0.9298], ["Si", 0.1401, 0.671, 0.6307], ["O", 0.6813, 0.8403, 0.9644], ["Si", 0.4574, 0.2329, 0.6312], ["O", 0.5231, 0.1032, 0.7499], ["O", 0.9962, 0.4695, 0.967], ["O", 0.4084, 0.7072, 0.7004], ["O", 0.9841, 0.3309, 0.9222], ["O", 0.8093, 0.2374, 0.747], ["O", 0.1923, 0.1662, 0.9174], ["O", 0.4647, 0.8908, 0.6613], ["O", 0.9319, 0.1076, 0.7676], ["O", 0.7935, 0.6474, 0.7175], ["O", 0.5007, 0.3053, 0.662], ["O", 0.2474, 0.6459, 0.9113], ["O", 0.8989, 0.8836, 0.7482], ["P", 0.8558, 0.8027, 0.7197], ["O", 0.0415, 0.1844, 0.6582], ["O", 0.7662, 0.5003, 0.8168], ["O", 0.4152, 0.8052, 0.8712], ["P", 0.2557, 0.2673, 0.7179], ["O", 0.3214, 0.2627, 0.8731], ["O", 0.7429, 0.8504, 0.7081], ["O", 0.3751, 0.9119, 0.9174], ["Si", 0.6219, 0.4566, 0.9421], ["O", 0.4075, 0.375, 0.7199], ["O", 0.636, 0.9722, 0.9229], ["O", 0.4819, 0.353, 0.9233], ["O", 0.4077, 0.0787, 0.862], ["O", 0.9204, 0.1157, 0.7042], ["Si", 0.4976, 0.0982, 0.7837], ["O", 0.2431, 0.9056, 0.6954], ["Si", 0.8448, 0.7273, 0.9056], ["O", 0.3297, 0.2155, 0.611], ["P", 0.1631, 0.9658, 0.7092], ["O", 0.153, 0.8372, 0.967], ["O", 0.5491, 0.5228, 0.9652], ["O", 0.7453, 0.9791, 0.664], ["O", 0.0059, 0.9786, 0.9668], ["O", 0.5521, 0.9963, 0.6131], ["P", 0.5176, 0.0251, 0.6432], ["O", 0.5816, 0.1753, 0.9207], ["O", 0.7799, 0.0513, 0.8357], ["O", 0.0634, 0.2183, 0.8757], ["O", 0.6404, 0.1602, 0.6574], ["O", 0.1068, 0.3085, 0.9679], ["O", 0.7384, 0.5681, 0.9192], ["P", 0.7609, 0.9916, 0.6947], ["O", 0.604, 0.0478, 0.7985], ["O", 0.9531, 0.346, 0.6797], ["O", 0.0889, 0.0119, 0.7901], ["O", 0.2878, 0.1597, 0.8259], ["O", 0.7719, 0.4562, 0.6604], ["O", 0.8234, 0.6335, 0.6116], ["Si", 0.3216, 0.2971, 0.9354], ["O", 0.1191, 0.8697, 0.8325], ["O", 0.1446, 0.3165, 0.6114], ["Si", 0.0782, 0.8482, 0.8657], ["Si", 0.0073, 0.1726, 0.625], ["Si", 0.2033, 0.0008, 0.81], ["O", 0.3253, 0.6546, 0.9641], ["O", 0.6072, 0.2983, 0.6121], ["O", 0.8631, 0.6922, 0.9685], ["O", 0.6609, 0.8018, 0.6137], ["O", 0.2969, 0.6744, 0.6119], ["O", 0.0669, 0.3891, 0.7634], ["O", 0.1129, 0.0073, 0.8766], ["O", 0.5048, 0.688, 0.9227], ["O", 0.0204, 0.5223, 0.6126], ["O", 0.9983, 0.8107, 0.9226], ["O", 0.6575, 0.0294, 0.7109], ["O", 0.1721, 0.8193, 0.6124], ["P", 0.1566, 0.1646, 0.885], ["O", 0.7742, 0.8296, 0.9111], ["P", 0.3116, 0.7897, 0.8927], ["O", 0.8612, 0.2522, 0.7979], ["O", 0.8618, 0.1706, 0.6129], ["P", 0.6535, 0.3526, 0.8214], ["P", 0.3842, 0.7227, 0.671], ["O", 0.6765, 0.3728, 0.964], ["Si", 0.6489, 0.3089, 0.6739], ["O", 0.3312, 0.994, 0.7923], ["P", 0.597, 0.6687, 0.6339], ["Si", 0.6615, 0.1644, 0.7292], ["Si", 0.339, 0.6001, 0.9326], ["P", 0.0178, 0.2564, 0.6851], ["O", 0.1646, 0.2023, 0.7447], ["O", 0.5596, 0.2657, 0.7949], ["O", 0.7013, 0.2452, 0.8348], ["Si", 0.008, 0.8341, 0.9555], ["O", 0.9938, 0.8902, 0.6992], ["O", 0.1674, 0.3306, 0.7002], ["O", 0.8428, 0.1952, 0.9667], ["O", 0.2216, 0.1301, 0.6984], ["O", 0.5347, 0.3417, 0.8436], ["O", 0.1546, 0.9723, 0.7412], ["P", 0.3901, 0.1989, 0.8523], ["Si", 0.842, 0.6117, 0.6452], ["O", 0.3945, 0.0583, 0.6387], ["O", 0.0027, 0.0265, 0.6126], ["Si", 0.652, 0.8322, 0.9304], ["O", 0.4746, 0.6645, 0.6517], ["O", 0.3189, 0.2197, 0.9657], ["Si", 0.0456, 0.0396, 0.7592], ["O", 0.6537, 0.2742, 0.7064], ["O", 0.521, 0.531, 0.6141], ["O", 0.7121, 0.6655, 0.653], ["O", 0.9079, 0.7375, 0.8738], ["O", 0.2939, 0.4328, 0.9321], ["P", 0.9339, 0.2544, 0.7683], ["O", 0.2298, 0.66, 0.6597], ["P", 0.9817, 0.3266, 0.9526], ["O", 0.011, 0.6834, 0.6511], ["O", 0.1724, 0.7894, 0.8826], ["O", 0.4985, 0.0007, 0.963], ["P", 0.7401, 0.1368, 0.8185]]}, "structure_after_r2scan": {"lattice_angstrom": [[9.228, 5.328, 0.0], [-9.228, 5.328, 0.0], [0.0, 0.0, 47.375]], "sites_fractional": [["Si", 0.0023, 0.5005, 0.5782], ["Si", 0.1675, 0.8304, 0.579], ["Si", 0.9988, 0.9997, 0.5786], ["Si", 0.1645, 0.3325, 0.5777], ["Si", 0.3238, 0.6664, 0.5789], ["Si", 0.3298, 0.1728, 0.5775], ["Si", 0.5015, 0.5035, 0.578], ["Si", 0.6652, 0.8263, 0.5783], ["Si", 0.5068, 0.9973, 0.5786], ["Si", 0.6568, 0.3265, 0.5784], ["Si", 0.8333, 0.6583, 0.5784], ["Si", 0.8367, 0.1675, 0.5786], ["C", 0.1633, 0.6666, 0.5632], ["C", 0.3371, 0.003, 0.5677], ["C", 0.1634, 0.165, 0.5641], ["C", 0.3329, 0.501, 0.5664], ["C", 0.499, 0.8288, 0.5657], ["C", 0.498, 0.3363, 0.5644], ["C", 0.6691, 0.6648, 0.5648], ["C", 0.8297, 0.9962, 0.5657], ["C", 0.6683, 0.1658, 0.5658], ["C", 0.8295, 0.4917, 0.5656], ["C", 0.9993, 0.8319, 0.5667], ["C", 0.9998, 0.3337, 0.5645], ["Si", 0.1658, 0.6664, 0.5248], ["Si", 0.3342, 0.0003, 0.5261], ["Si", 0.166, 0.1663, 0.5249], ["Si", 0.333, 0.5001, 0.5257], ["Si", 0.4997, 0.8323, 0.5255], ["Si", 0.4999, 0.3346, 0.5249], ["Si", 0.6672, 0.6663, 0.5251], ["Si", 0.8323, 0.999, 0.5256], ["Si", 0.6676, 0.1668, 0.5255], ["Si", 0.8326, 0.4979, 0.5255], ["Si", 0.9998, 0.8329, 0.5259], ["Si", 0.9998, 0.3337, 0.5252], ["C", 0.1667, 0.5, 0.5121], ["C", 0.3333, 0.8333, 0.5121], ["C", 0.1667, 1.0, 0.5121], ["C", 0.3333, 0.3333, 0.5121], ["C", 0.5, 0.6667, 0.5121], ["C", 0.5, 0.1667, 0.5121], ["C", 0.6667, 0.5, 0.5121], ["C", 0.8333, 0.8333, 0.5121], ["C", 0.6667, 1.0, 0.5121], ["C", 0.8333, 0.3333, 0.5121], ["C", 0.0, 0.6667, 0.5121], ["C", 0.0, 0.1667, 0.5121], ["Si", 0.1667, 0.5, 0.4722], ["Si", 0.3333, 0.8333, 0.4722], ["Si", 0.1667, 1.0, 0.4722], ["Si", 0.3333, 0.3333, 0.4722], ["Si", 0.5, 0.6667, 0.4722], ["Si", 0.5, 0.1667, 0.4722], ["Si", 0.6667, 0.5, 0.4722], ["Si", 0.8333, 0.8333, 0.4722], ["Si", 0.6667, 1.0, 0.4722], ["Si", 0.8333, 0.3333, 0.4722], ["Si", 0.0, 0.6667, 0.4722], ["Si", 0.0, 0.1667, 0.4722], ["C", 0.1667, 0.6667, 0.4588], ["C", 0.3333, 0.0, 0.4588], ["C", 0.1667, 0.1667, 0.4588], ["C", 0.3333, 0.5, 0.4588], ["C", 0.5, 0.8333, 0.4588], ["C", 0.5, 0.3333, 0.4588], ["C", 0.6667, 0.6667, 0.4588], ["C", 0.8333, 0.0, 0.4588], ["C", 0.6667, 0.1667, 0.4588], ["C", 0.8333, 0.5, 0.4588], ["C", 0.0, 0.8333, 0.4588], ["C", 0.0, 0.3333, 0.4588], ["Si", 0.1667, 0.6667, 0.419], ["Si", 0.3333, 0.0, 0.419], ["Si", 0.1667, 0.1667, 0.419], ["Si", 0.3333, 0.5, 0.419], ["Si", 0.5, 0.8333, 0.419], ["Si", 0.5, 0.3333, 0.419], ["Si", 0.6667, 0.6667, 0.419], ["Si", 0.8333, 0.0, 0.419], ["Si", 0.6667, 0.1667, 0.419], ["Si", 0.8333, 0.5, 0.419], ["Si", 0.0, 0.8333, 0.419], ["Si", 0.0, 0.3333, 0.419], ["C", 1.0, 0.5, 0.4058], ["C", 0.1667, 0.8333, 0.4058], ["C", 0.0, 0.0, 0.4058], ["C", 0.1667, 0.3333, 0.4058], ["C", 0.3333, 0.6667, 0.4058], ["C", 0.3333, 0.1667, 0.4058], ["C", 0.5, 0.5, 0.4058], ["C", 0.6667, 0.8333, 0.4058], ["C", 0.5, 1.0, 0.4058], ["C", 0.6667, 0.3333, 0.4058], ["C", 0.8333, 0.6667, 0.4058], ["C", 0.8333, 0.1667, 0.4058], ["Si", 1.0, 0.5, 0.3659], ["Si", 0.1667, 0.8333, 0.3659], ["Si", 0.0, 0.0, 0.3659], ["Si", 0.1667, 0.3333, 0.3659], ["Si", 0.3333, 0.6667, 0.3659], ["Si", 0.3333, 0.1667, 0.3659], ["Si", 0.5, 0.5, 0.3659], ["Si", 0.6667, 0.8333, 0.3659], ["Si", 0.5, 1.0, 0.3659], ["Si", 0.6667, 0.3333, 0.3659], ["Si", 0.8333, 0.6667, 0.3659], ["Si", 0.8333, 0.1667, 0.3659], ["C", 0.1667, 0.6667, 0.3526], ["C", 0.3333, 0.0, 0.3526], ["C", 0.1667, 0.1667, 0.3526], ["C", 0.3333, 0.5, 0.3526], ["C", 0.5, 0.8333, 0.3526], ["C", 0.5, 0.3333, 0.3526], ["C", 0.6667, 0.6667, 0.3526], ["C", 0.8333, 0.0, 0.3526], ["C", 0.6667, 0.1667, 0.3526], ["C", 0.8333, 0.5, 0.3526], ["C", 0.0, 0.8333, 0.3526], ["C", 0.0, 0.3333, 0.3526], ["H", 0.1667, 0.6667, 0.33], ["H", 0.3333, 0.0, 0.33], ["H", 0.1667, 0.1667, 0.33], ["H", 0.3333, 0.5, 0.33], ["H", 0.5, 0.8333, 0.33], ["H", 0.5, 0.3333, 0.33], ["H", 0.6667, 0.6667, 0.33], ["H", 0.8333, 0.0, 0.33], ["H", 0.6667, 0.1667, 0.33], ["H", 0.8333, 0.5, 0.33], ["H", 0.0, 0.8333, 0.33], ["H", 0.0, 0.3333, 0.33], ["Si", 0.9994, 0.4972, 0.0014], ["Si", 0.1684, 0.835, 0.0013], ["Si", 0.0015, 0.9987, 0.001], ["Si", 0.1576, 0.3293, 0.0016], ["Si", 0.3327, 0.6624, 0.9983], ["Si", 0.3314, 0.1766, 0.999], ["Si", 0.51, 0.5036, 0.9992], ["Si", 0.6694, 0.8344, 0.9987], ["Si", 0.4998, 0.0006, 0.9977], ["Si", 0.6683, 0.3395, 0.9986], ["Si", 0.8385, 0.671, 0.0025], ["Si", 0.8333, 0.1695, 0.0014], ["C", 0.1687, 0.6664, 0.0126], ["C", 0.3359, 0.0061, 0.0114], ["C", 0.1644, 0.1669, 0.0139], ["C", 0.3348, 0.4971, 0.0115], ["C", 0.4997, 0.833, 0.0113], ["C", 0.5018, 0.3351, 0.0131], ["C", 0.6697, 0.6707, 0.0137], ["C", 0.8339, 0.0014, 0.0125], ["C", 0.6646, 0.1682, 0.0117], ["C", 0.8345, 0.5009, 0.0135], ["C", 0.0036, 0.8357, 0.0157], ["C", 0.9974, 0.3336, 0.0159], ["Si", 0.167, 0.6664, 0.0529], ["Si", 0.3343, 0.0018, 0.0523], ["Si", 0.1662, 0.1664, 0.0534], ["Si", 0.3339, 0.4993, 0.0524], ["Si", 0.4998, 0.8331, 0.0521], ["Si", 0.5003, 0.3334, 0.0528], ["Si", 0.6668, 0.6675, 0.0532], ["Si", 0.8333, 1.0, 0.0529], ["Si", 0.6656, 0.167, 0.0525], ["Si", 0.8333, 0.4996, 0.0533], ["Si", 0.0007, 0.8338, 0.0541], ["Si", 0.9993, 0.3332, 0.0543], ["C", 0.1667, 0.5, 0.0663], ["C", 0.3333, 0.8333, 0.0663], ["C", 0.1667, 1.0, 0.0663], ["C", 0.3333, 0.3333, 0.0663], ["C", 0.5, 0.6667, 0.0663], ["C", 0.5, 0.1667, 0.0663], ["C", 0.6667, 0.5, 0.0663], ["C", 0.8333, 0.8333, 0.0663], ["C", 0.6667, 1.0, 0.0663], ["C", 0.8333, 0.3333, 0.0663], ["C", 0.0, 0.6667, 0.0663], ["C", 0.0, 0.1667, 0.0663], ["Si", 0.1667, 0.5, 0.1063], ["Si", 0.3333, 0.8333, 0.1063], ["Si", 0.1667, 1.0, 0.1063], ["Si", 0.3333, 0.3333, 0.1063], ["Si", 0.5, 0.6667, 0.1063], ["Si", 0.5, 0.1667, 0.1063], ["Si", 0.6667, 0.5, 0.1063], ["Si", 0.8333, 0.8333, 0.1063], ["Si", 0.6667, 1.0, 0.1063], ["Si", 0.8333, 0.3333, 0.1063], ["Si", 0.0, 0.6667, 0.1063], ["Si", 0.0, 0.1667, 0.1063], ["C", 0.1667, 0.6667, 0.1196], ["C", 0.3333, 0.0, 0.1196], ["C", 0.1667, 0.1667, 0.1196], ["C", 0.3333, 0.5, 0.1196], ["C", 0.5, 0.8333, 0.1196], ["C", 0.5, 0.3333, 0.1196], ["C", 0.6667, 0.6667, 0.1196], ["C", 0.8333, 0.0, 0.1196], ["C", 0.6667, 0.1667, 0.1196], ["C", 0.8333, 0.5, 0.1196], ["C", 0.0, 0.8333, 0.1196], ["C", 0.0, 0.3333, 0.1196], ["Si", 0.1667, 0.6667, 0.1595], ["Si", 0.3333, 0.0, 0.1595], ["Si", 0.1667, 0.1667, 0.1595], ["Si", 0.3333, 0.5, 0.1595], ["Si", 0.5, 0.8333, 0.1595], ["Si", 0.5, 0.3333, 0.1595], ["Si", 0.6667, 0.6667, 0.1595], ["Si", 0.8333, 0.0, 0.1595], ["Si", 0.6667, 0.1667, 0.1595], ["Si", 0.8333, 0.5, 0.1595], ["Si", 0.0, 0.8333, 0.1595], ["Si", 0.0, 0.3333, 0.1595], ["C", 1.0, 0.5, 0.1726], ["C", 0.1667, 0.8333, 0.1726], ["C", 0.0, 0.0, 0.1726], ["C", 0.1667, 0.3333, 0.1726], ["C", 0.3333, 0.6667, 0.1726], ["C", 0.3333, 0.1667, 0.1726], ["C", 0.5, 0.5, 0.1726], ["C", 0.6667, 0.8333, 0.1726], ["C", 0.5, 1.0, 0.1726], ["C", 0.6667, 0.3333, 0.1726], ["C", 0.8333, 0.6667, 0.1726], ["C", 0.8333, 0.1667, 0.1726], ["Si", 1.0, 0.5, 0.2126], ["Si", 0.1667, 0.8333, 0.2126], ["Si", 0.0, 0.0, 0.2126], ["Si", 0.1667, 0.3333, 0.2126], ["Si", 0.3333, 0.6667, 0.2126], ["Si", 0.3333, 0.1667, 0.2126], ["Si", 0.5, 0.5, 0.2126], ["Si", 0.6667, 0.8333, 0.2126], ["Si", 0.5, 1.0, 0.2126], ["Si", 0.6667, 0.3333, 0.2126], ["Si", 0.8333, 0.6667, 0.2126], ["Si", 0.8333, 0.1667, 0.2126], ["C", 0.1667, 0.6667, 0.2259], ["C", 0.3333, 0.0, 0.2259], ["C", 0.1667, 0.1667, 0.2259], ["C", 0.3333, 0.5, 0.2259], ["C", 0.5, 0.8333, 0.2259], ["C", 0.5, 0.3333, 0.2259], ["C", 0.6667, 0.6667, 0.2259], ["C", 0.8333, 0.0, 0.2259], ["C", 0.6667, 0.1667, 0.2259], ["C", 0.8333, 0.5, 0.2259], ["C", 0.0, 0.8333, 0.2259], ["C", 0.0, 0.3333, 0.2259], ["H", 0.1667, 0.6667, 0.2485], ["H", 0.3333, 0.0, 0.2485], ["H", 0.1667, 0.1667, 0.2485], ["H", 0.3333, 0.5, 0.2485], ["H", 0.5, 0.8333, 0.2485], ["H", 0.5, 0.3333, 0.2485], ["H", 0.6667, 0.6667, 0.2485], ["H", 0.8333, 0.0, 0.2485], ["H", 0.6667, 0.1667, 0.2485], ["H", 0.8333, 0.5, 0.2485], ["H", 0.0, 0.8333, 0.2485], ["H", 0.0, 0.3333, 0.2485], ["P", 0.5245, 0.0159, 0.9296], ["Si", 0.1382, 0.6655, 0.6306], ["O", 0.6806, 0.8357, 0.9645], ["Si", 0.4591, 0.2282, 0.6314], ["O", 0.5138, 0.0728, 0.749], ["O", 0.9956, 0.4659, 0.9669], ["O", 0.4053, 0.7012, 0.7], ["O", 0.9876, 0.328, 0.9223], ["O", 0.7988, 0.2056, 0.7475], ["O", 0.198, 0.1532, 0.9168], ["O", 0.4589, 0.8794, 0.6597], ["O", 0.9243, 0.0756, 0.766], ["O", 0.7822, 0.6218, 0.716], ["O", 0.5005, 0.2948, 0.6626], ["O", 0.2447, 0.63, 0.9114], ["O", 0.8964, 0.8532, 0.7476], ["P", 0.8482, 0.7773, 0.7189], ["O", 0.0347, 0.1832, 0.6585], ["O", 0.7654, 0.4678, 0.8144], ["O", 0.4172, 0.7904, 0.8724], ["P", 0.2453, 0.2465, 0.7176], ["O", 0.3222, 0.2428, 0.8717], ["O", 0.7368, 0.8302, 0.7087], ["O", 0.3705, 0.8947, 0.9181], ["Si", 0.6214, 0.4497, 0.9425], ["O", 0.3978, 0.3526, 0.7186], ["O", 0.6336, 0.963, 0.9228], ["O", 0.4838, 0.3461, 0.9232], ["O", 0.4048, 0.0559, 0.8612], ["O", 0.9133, 0.0919, 0.704], ["Si", 0.4916, 0.0658, 0.783], ["O", 0.2398, 0.8962, 0.6918], ["Si", 0.8445, 0.7185, 0.9057], ["O", 0.3311, 0.2126, 0.6115], ["P", 0.155, 0.9475, 0.7067], ["O", 0.1526, 0.8344, 0.967], ["O", 0.5494, 0.5163, 0.9654], ["O", 0.7385, 0.9561, 0.6637], ["O", 0.0067, 0.9759, 0.9667], ["O", 0.5553, 0.9934, 0.6128], ["P", 0.5169, 0.0178, 0.6428], ["O", 0.5724, 0.1616, 0.9202], ["O", 0.768, 0.0167, 0.8362], ["O", 0.0645, 0.2006, 0.876], ["O", 0.6394, 0.1496, 0.6578], ["O", 0.1074, 0.3059, 0.9681], ["O", 0.7403, 0.561, 0.92], ["P", 0.7539, 0.969, 0.6944], ["O", 0.5994, 0.0167, 0.7976], ["O", 0.9338, 0.3248, 0.6836], ["O", 0.0863, 0.9843, 0.789], ["O", 0.2846, 0.1344, 0.8249], ["O", 0.77, 0.446, 0.6607], ["O", 0.8221, 0.627, 0.6119], ["Si", 0.3228, 0.286, 0.9351], ["O", 0.1146, 0.8465, 0.8324], ["O", 0.1445, 0.3144, 0.6118], ["Si", 0.0761, 0.8298, 0.8657], ["Si", 0.0058, 0.1714, 0.6252], ["Si", 0.1996, 0.9741, 0.8094], ["O", 0.324, 0.6448, 0.9642], ["O", 0.6082, 0.2949, 0.6122], ["O", 0.8639, 0.6908, 0.9685], ["O", 0.659, 0.7957, 0.6139], ["O", 0.2976, 0.6741, 0.6119], ["O", 0.0586, 0.357, 0.7627], ["O", 0.1141, 0.9897, 0.8766], ["O", 0.5045, 0.6783, 0.9235], ["O", 0.0206, 0.5168, 0.6125], ["O", 0.9983, 0.8053, 0.9225], ["O", 0.65, 0.0083, 0.7098], ["O", 0.1688, 0.8144, 0.6129], ["P", 0.1595, 0.148, 0.8845], ["O", 0.7735, 0.8205, 0.9114], ["P", 0.3101, 0.7738, 0.893], ["O", 0.8585, 0.2172, 0.7982], ["O", 0.8614, 0.1704, 0.613], ["P", 0.6503, 0.3223, 0.82], ["P", 0.3806, 0.7136, 0.6706], ["O", 0.6744, 0.3652, 0.9643], ["Si", 0.6482, 0.2983, 0.6748], ["O", 0.3257, 0.9628, 0.792], ["P", 0.5955, 0.6619, 0.6338], ["Si", 0.6545, 0.141, 0.7289], ["Si", 0.3382, 0.588, 0.9329], ["P", 0.0056, 0.2402, 0.6868], ["O", 0.1628, 0.179, 0.745], ["O", 0.5535, 0.2331, 0.794], ["O", 0.6945, 0.2132, 0.834], ["Si", 0.0084, 0.8316, 0.9553], ["O", 0.9842, 0.8646, 0.6979], ["O", 0.154, 0.313, 0.7023], ["O", 0.8437, 0.1925, 0.9666], ["O", 0.2031, 0.111, 0.6969], ["O", 0.5337, 0.3169, 0.842], ["O", 0.1514, 0.9504, 0.7389], ["P", 0.3881, 0.1757, 0.851], ["Si", 0.8387, 0.6021, 0.6455], ["O", 0.3957, 0.0529, 0.6379], ["O", 0.0021, 0.0258, 0.6129], ["Si", 0.6512, 0.8242, 0.9305], ["O", 0.4723, 0.6548, 0.6517], ["O", 0.3191, 0.2115, 0.9657], ["Si", 0.042, 0.0121, 0.7583], ["O", 0.6492, 0.2567, 0.707], ["O", 0.5202, 0.5247, 0.6141], ["O", 0.709, 0.6559, 0.653], ["O", 0.9054, 0.7222, 0.874], ["O", 0.2938, 0.421, 0.9323], ["P", 0.926, 0.2221, 0.7679], ["O", 0.2254, 0.6474, 0.6595], ["P", 0.9828, 0.3238, 0.9526], ["O", 0.0079, 0.6738, 0.6513], ["O", 0.1705, 0.7723, 0.8828], ["O", 0.4973, 0.9932, 0.963], ["P", 0.7329, 0.1035, 0.8182]]}, "definitions": "The barrier for holes is the channel's valence edge less the insulator's, and that for electrons is the insulator's conduction edge less the channel's. By our own rule, the glass's valence edge passes over one filled level for every 20 anions, which in oxides usually puts it 0.2 to 0.7 eV under the highest, and with nitrogen can put it further. Its conduction edge passes over up to as many empty levels that are spread over fewer than ten atoms.", "run_times": ["r²SCAN and HSE06 on the channel's crystal (8 atoms): 8 s on 16 vCPUs (Intel Xeon).", "melt, quench and vibrations of the glass with PET-MAD, 6 runs (117 atoms): 1,514 to 3,008 s each on 4 vCPUs (AMD EPYC, Intel Xeon).", "r²SCAN relaxation of the glass in the DFT code, 6 runs (117 atoms): 183 to 1,057 s each on 16 vCPUs (AMD EPYC).", "levels of the glass in the DFT code, once with HSE06 and twice with dielectric-dependent PBE0, 6 runs (117 atoms): 254 to 480 s each on 16 vCPUs (AMD EPYC).", "melt and quench of the insulator on the channel with PET-MAD, 10 runs (284 atoms): 768 to 2,045 s each on 16 vCPUs (AMD EPYC, Intel Xeon).", "r²SCAN relaxation of the stack in the DFT code, 10 runs (380 atoms): 212 to 652 s each on 16 vCPUs (AMD EPYC, Intel Xeon)."]}